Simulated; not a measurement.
{"film": "Rh", "face": "Rh(111)", "precursor": "Rh(acac)3", "co_reactants": ["(CH3)2NNH2"], "abbreviations": {"Hacac": "acetylacetone (enol), C5H8O2", "acac": "acetylacetonate, C5H7O2"}, "about": "A calculated cycle of thermal atomic layer deposition (ALD), in growth on one face of the film itself, so it says nothing of nucleation on another material. Its values are calculated, and use a measurement only where they say so. The precursor and the process may never have been tried, and volatility wasn't calculated. * marks an adsorbed species, (g) a gas and (s) a solid. Formulas show which atoms are joined, and no multiple bonds.", "caveat": "In rev-vdW-DF2's tests of this slab with Cl, CO and an adatom, a finer k-mesh than the energies' moved an energy of adsorption by up to 0.01 eV (0.6%), a wider cell (where the site was the same) by 0.04 eV (2.1%), and more held layers by 0.06 eV (3.0%), where the percentages are of those energies' mean size. The clean slab has no moment in rev-vdW-DF2, but r²SCAN+rVV10 has a magnetic state that is 3 meV an atom lower, which isn't used.", "series": ["Thermal ALD on Rh(111) with (CH3)2NNH2, in which the metal's precursor changes", "Thermal ALD on Rh(111) from Rh(acac)3, in which the co-reactant changes", "Thermal ALD from Rh(acac)3 and (CH3)2NNH2, in which the film or its face changes"], "conditions": "Rh(acac)3 at 10 Pa for 2 s, then (CH3)2NNH2 at 100 Pa for 10 s, each followed by 5 s in vacuum.", "method": {"slab": "The slab was cut from the crystal at rev-vdW-DF2's lattice (a = 3.811 Å), and is 6.6 Å thick, with its lowest 50% of atoms held.", "dft": "Plane-wave PAW DFT in our DFT code. Each adsorbed fragment and each step was calculated alone on a slab about 11 to 14 Å wide. Learned potentials proposed poses and paths, and rev-vdW-DF2 gave the structures and the adsorbates' harmonic vibrations. r²SCAN+rVV10, optB88-vdW and RPBE are single points on those. optB88-vdW is close kin to rev-vdW-DF2, so their agreement shows little. RPBE has no dispersion, and can leave a molecule unbound on those structures, which acts as a false barrier to its landing, so its kinetics means little for bulky precursors. r²SCAN+rVV10 would make this slab a magnet, so for states with a moment it ran without spin, and rev-vdW-DF2's change with spin was added. ", "network": "The steps were listed by rule: the loss of each ligand, the scissions of small fragments, chosen transfers of H and of ligands, and the ways to volatile products. A step outside that list may be faster. A metal complex or silane that any of our cycles doses is taken only in the pose in which it lands, even where a step makes it on the face. Some have a form that is lower by 0.2 to about 2 eV, so such a step can be far too slow. A larger ligand breaks down only by the one or two routes that a rough search with the learned potential PET-MAD found easiest, and takes H in one order. That choice matters: for one Ru precursor, adding other cycles' carbon fragments cut the growth 7 to 600 times, and the precursor's own deposition thousands of times.", "rates": "Harmonic transition-state theory, on the adsorbates' own modes less a saddle's lowest, with those under 50 cm⁻¹ raised to that, and ideal gases with their full entropy. There's no tunnelling, and equivalent paths count once. Diffusion and a molecule's landing in its adsorbed state are assumed to have no barrier. An atom joins or leaves a solid, with no barrier, as a bare adatom. On a flat face a lone one usually lies well above the solid, so the last ligand may leave more easily at a real step or island. A metal atom can also do so with one of the face's O, as at a kink, and in a further run with one halogen. Either can give etching, which may or may not be real. Where DFT's layers of a compound film's own elements, or of Al or Zn, gather into islands, atoms also pass straight between those and the solids, which can speed etching as well as growth, though a step's values are a lone adatom's. Other atoms first have to leave theirs.", "simulation": "Our own mean-field rate equations, with 15 sites a nm² and nothing fitted to measurements, ran from the clean face for up to 100 cycles. Residues can go on building up for thousands, so even a growth that isn't marked as still changing may later fall, or stop. By-products never return, one with a metal, Si or B but no C or H leaves no faster than its vapour pressure in that functional allows (where it isn't also a reactant, and the calculated solids and 100 Pa of O2 can make it up; RPBE's is often many powers of ten above the others', and can give false etching), and the face keeps its structure. In a cycle, residues stay on top and block the face, and a solid that their chemical potentials favour is only noted. The precursor was also run by itself, on the steps that all its cycles on this face share, and once more with its metal's carbides, nitrides, oxides and phosphides free to grow and one atomic layer of the film within reach. Any carbon of its own can also become graphite, with no barrier, in a third such run, and in no other. In those three its own O, and its N except on a nitride, are crowded as its other fragments are. No other solid has a surface of its own, so the model can miss the growth of an oxide that ends a real window. The cycles ended sooner only where they repeated exactly, or were very slow to integrate. Any others are marked as still changing if their deposit varied by over 5% plus 0.005 atoms a nm² in the last 30, unless they swing. A swing's mean can depend on the time steps. Bare foreign adatoms that are under 1e-20 a site name no solid, unless the face also holds islands of them, or bare carbon chains.", "crowding": "A fragment's binding weakens as in DFT's layers of it, or of one with the same two or more atoms other than H, and steeply beyond the densest, which a small cell can make too sharp for a large ligand. Any other, and NH3, is raised by the layer's spreading pressure times its van der Waals footprint, and if it's volatile by at most its binding. Any attraction in DFT's layers is left out, unless single atoms gather into islands. A gas with a calculated vapour pressure counts as volatile above 1e-4 Pa, a sharp switch that can itself start or stop the growth. Only this cycle's own layers lend their curves, so another cycle on this face may crowd the same fragment differently. A molecule that may lie on top of the layer takes almost no room, so one that evaporates slowly can pile up past a layer. A metal complex's saddle is raised as its reactants are, and any other by the mean of its two sides. There are no hydrogen bonds between unlike species, so NH3 and H2O are hindered too much. In 5678 of our rev-vdW-DF2 calculations of a fragment or a saddle in a layer of another, made after this rule was chosen, the mean rise was 0.52 eV, and 0.80 eV by this rule, whose mean error was 0.50 eV (77% of the rises' mean size). 40% of those layers were of O, CO, Cl or F, and 75% on pure metals. A full layer can jam, since a step's products need their whole size in it, which can give a false lack of growth. Growth can be very sensitive to those sizes: making one residue 7% smaller cut one cycle's a hundredfold, and giving fragments that differ only in H their own sizes, in place of one, moved some onsets by over 200 K, in several functionals alike. The model also assumes that H crowds only H, that bare metal atoms crowd only each other, that a co-reactant's own O, N, halogen, Si, B, Al or Zn species crowd only each other (but for O beside a halide or oxide precursor), and that all the rest crowd each other. In DFT's layers those groups do crowd each other. The assumption stands in for a real layer's defects and for reactions on top of it, so the groups' amounts can add up to more than a real face holds. One further run has a single group. Where a layer was calculated in two cells, and its lone fragment binds more strongly in the wider one than in the narrower, that gain is left out, as is any smaller repulsion."}, "checks_against_measurements": ["This model missed our pass mark against published processes (70% of each outcome right, and temperatures within 50 K, better than guessing their median and 75% in order). So did an earlier version, whose cases guided its changes. It ran at its own doses, on flat faces, and is fitted to no case, but wasn't built blind to any. Growth counted, self-limited or not, at any temperature that the paper tried, unless one foreign solid stayed favoured. The figures are rev-vdW-DF2's. Its new cases are too few for a pass. Of 6 processes that grew the metal, it grew it in 3, but all of those are just old cases with one more dose. In 6 that grew an oxide or a nitride, it grew no metal, but nothing else either. For 7 precursors, its temperatures of decomposition were a mean 219 K from the published ones (42% of the absolute temperature; +162 K with its sign), or 120 K (23%; +40 K) if their carbon can become graphite, against 85 K for guessing their median. Many of the published ones are only upper bounds, and one is disputed. On the old cases, which are no test of the changes, it grew the metal in 19 of the 24 that did (RPBE in 4, and rev-vdW-DF2 in 2 if every adsorbate crowds every other), and wrongly in 3 of the 11 that didn't. It was off by 78 K (16%; +58 K) in 18 lowest reported temperatures of growth, against 47 K for guessing, and by 267 K (50%; +255 K) in 8 of decomposition, or 126 K (24%; +37 K) with graphite, against 86 K. Temperatures outside 50 to 650 °C count as those ends, and without graphite 9 of the 15 precursors didn't decompose below 650 °C. Most of the processes that grew the metal burn the ligands of Ru, Rh or Ir, and none confirms the model's growth from a chloride, or of a silicide or an aluminide.", "Against the tabulated enthalpies of 26 whole reactions of 12 precursors (halides, carbonyls and RuO₄), for each molecule of precursor, the mean absolute error was 1.57 eV (47% of the mean size) in rev-vdW-DF2, 1.59 (47%) in r²SCAN+rVV10, 1.94 (57%) in optB88-vdW and 1.76 (52%) in RPBE. Every one was too far uphill in every method, so the methods' spread doesn't show this error. VASP repeated three of them in all but RPBE, and was a further 0.05 to 0.36 eV uphill (2% to 13% of the error). In rev-vdW-DF2, 93 differences between them of over 0.3 eV (5.1 on average) were 15% off, and 95% had the right sign. So rev-vdW-DF2 missed our pass mark (0.5 eV and 15%). For 3 that burn two precursors' ligands, the mean absolute error was 5.53 eV (8.9% of the mean size) in rev-vdW-DF2, 4.46 (7.1%) in r²SCAN+rVV10, 5.67 (9.1%) in optB88-vdW and 4.88 (7.8%) in RPBE. So rev-vdW-DF2 missed our pass mark (the same).", "Against 15 barriers of small molecules on Ru, Rh, Ir and NiAl, derived from measurements (three are those of functionals that match molecular beams, one of them RPBE), the mean absolute error was 0.41 eV (46% of the mean size) in rev-vdW-DF2, 0.50 (55%) in r²SCAN+rVV10, 0.35 (39%) in optB88-vdW and 0.16 (18%) in RPBE. On average rev-vdW-DF2 put the 7 from the gas 0.56 eV (77%) too low, the 5 splittings on the surface 0.29 eV (31%) too low and the 3 recombinations 0.28 eV (22%) too high. In rev-vdW-DF2, 29 differences between them of over 0.2 eV (0.87 on average) were 58% off, and 86% had the right sign. So rev-vdW-DF2 missed our pass mark (0.2 eV and 25%, with differences under 50% off and 85% right in sign). RPBE met it. Trends between faces are barely tested. No measured case had a halogen, a precursor or a large ligand, or was on Mo or a silicide.", "Against 9 binding energies of H, O and small molecules on Ru, Rh and Ir, derived from measurements, the mean absolute error was 0.33 eV (29% of the mean size) in rev-vdW-DF2, 0.49 (43%) in r²SCAN+rVV10, 0.33 (29%) in optB88-vdW and 0.29 (25%) in RPBE. In rev-vdW-DF2, all of them were too strong. RPBE's error is mostly that of NH₃ and two alkanes, which it binds too weakly or not at all. In rev-vdW-DF2, 7 differences between them of over 0.2 eV (0.61 on average) were 25% off, and 100% had the right sign. So rev-vdW-DF2 missed our pass mark (0.2 eV and 25%, with differences under 50% off and 85% right in sign). Trends between faces are barely tested. No measured case had a halogen, a precursor or a large ligand, or was on Mo or a compound."], "this_network": {"fragments": 85, "steps": {"with a saddle": 137, "with an estimated top": 3}, "layers": 17}, "how_steps_are_given": "Each functional's list is the reaction energy and the barrier (electronic, in eV), and log10 of the rate constant per second at 200, 300 and 400 °C. All are for the bare face, and count from reactants that lie apart, so crowding changes them. A rate is the constant times each reactant's coverage, and a landing's is for one site at its dose's pressure. The bonds and the prefactor are rev-vdW-DF2's, and the prefactor goes with the electronic barrier at 300 °C. The lists of fastest steps rank only scissions, chosen transfers and desorption, and not additions or most other reverse steps, which may be faster.", "cycle": {"simulation": "rev-vdW-DF2's at 400 °C", "outcome": "self-limited growth, with solid C favoured", "its last cycle's balance for each Rh atom, to two figures, without traces but with side reactions, which an endless supply of gas can make huge": "Rh(acac)3(g) + 1.6e+06 (CH3)2NNH2(g) → Rh(s) + 1.6 HN(CH3)2(g) + 16000 CH3NCH2(g) + 47 C2H4(g) + 8.6 CH2NH(g) + 7 C2H2(g) + 3.2e+06 HCN(g) + 6 CO(g) + 4.7e+06 H2(g) + 290 N2(g) + 6.8 CH4(g) + 15000 NH3(g)", "route": "One closed route along that cycle's net flows, for one unit of Rh. Others run beside it, so its net reaction needn't be the balance.", "net": {"reaction": "Rh(acac)3(g) + 9 (CH3)2NNH2(g) → Rh(s) + 9 CH3NCH2(g) + 9 HCN(g) + 6 CO(g) + 39/2 H2(g)", "electronic energy, and free energy at 200, 300 and 400 °C with each gas at 1 bar, in eV": {"rev-vdW-DF2": [26.12, -2.91, -7.76, -12.65], "r²SCAN+rVV10": [29.71, 0.67, -4.17, -9.06], "optB88-vdW": [24.57, -4.46, -9.31, -14.2], "RPBE": [20.12, -8.91, -13.76, -18.65]}, "agreement": "The functionals agree on the sign at 300 °C, where they differ by up to 9.59 eV, or 110% of its mean size.", "by_other_methods": {"about": "Enthalpy at 298 K, partly from measurement. The gases and the solid's free atoms are in each method, in Gaussians, with rev-vdW-DF2's vibrations. The atoms condense by their elements' measured enthalpies of sublimation (CRC Handbook, 2000), and a compound forms from its elements in rev-vdW-DF2. It has no spin–orbit coupling, whose lowering of a heavy atom would put deposition further downhill. No rate or simulation uses it. Against the tabulated enthalpies of 12 reductions of gaseous halides and oxides by H₂, the mean absolute error was 0.46 eV (20% of the mean size) in ωB97M-V, 0.55 (23%) in ωB97M(2) and 0.35 (15%) in CCSD(T). So ωB97M-V missed our pass mark (0.5 eV and 15%). On the 26 reactions by which the slabs' methods were checked, the mean absolute error was 0.72 eV (21% of the mean size) in ωB97M-V, 0.85 (25%) in ωB97M(2) and 0.32 (9.4%) in CCSD(T). On the 3 that burn ligands, the mean absolute error was 1.68 eV (2.7% of the mean size) in ωB97M-V, 1.68 (2.7%) in ωB97M(2) and 0.32 (2.1%) in CCSD(T) (on the 1 that gave a value). No scored case had Rh or Ir.", "enthalpy_at_25_°C_eV": {"ωB97M-V": 18.35, "ωB97M(2)": 17.68}}}, "doses": [{"dose": "Rh(acac)3", "sum": "Rh(acac)3(g) + 6 N* → Rh(s) + 6 HCN(g) + 6 CO(g) + 15/2 H2(g) + 3 C*", "steps": [{"step": "Rh(acac)3(g) → Rh(acac)3*", "rev-vdW-DF2": [-2.44, 0.0, 3.6, 3.6, 3.5], "r²SCAN+rVV10": [-3.27, 0.0, 3.6, 3.6, 3.5], "optB88-vdW": [-2.52, 0.0, 3.6, 3.6, 3.5], "RPBE": [1.55, 1.55, -21.9, -19.1, -17.1]}, {"step": "Rh(acac)3* → Rh(CH3C(O)CHC(CH2)O)(acac)2* + H*", "rev-vdW-DF2": [-1.2, 0.39, 10.1, 10.6, 10.9], "r²SCAN+rVV10": [-1.55, 0.33, 10.7, 11.1, 11.4], "optB88-vdW": [-1.04, 0.5, 8.9, 9.6, 10.1], "RPBE": [0.23, 0.5, 8.9, 9.6, 10.1], "bonds_at_the_saddle": "C–H 1.39 Å", "log10_prefactor": 14.0}, {"step": "Rh(CH3C(O)CHC(CH2)O)(acac)2* → Rh(acac)2* + CH3C(O)CHC(CH2)O*", "rev-vdW-DF2": [-0.39, 0.96, 4.5, 6.2, 7.5], "r²SCAN+rVV10": [-0.4, 1.09, 3.1, 5.1, 6.5], "optB88-vdW": [-0.33, 0.92, 5.0, 6.6, 7.8], "RPBE": [-0.82, 0.56, 8.7, 9.8, 10.5], "bonds_at_the_saddle": "Rh–O 2.72 Å", "log10_prefactor": 14.7}, {"step": "Rh(acac)2* → Rh(CH3C(O)CHC(CH2)O)(acac)* + H*", "rev-vdW-DF2": [-0.42, 0.42, 10.5, 11.1, 11.5], "r²SCAN+rVV10": [-0.53, 0.39, 10.7, 11.3, 11.7], "optB88-vdW": [-0.36, 0.47, 9.9, 10.6, 11.1], "RPBE": [-0.28, 0.41, 10.6, 11.2, 11.6], "bonds_at_the_saddle": "C–H 1.41 Å", "log10_prefactor": 14.8}, {"step": "Rh(CH3C(O)CHC(CH2)O)(acac)* → Rh(acac)* + CH3C(O)CHC(CH2)O*", "note": "Its top is the highest of several saddles.", "rev-vdW-DF2": [0.93, 1.29, 0.2, 2.7, 4.3], "r²SCAN+rVV10": [1.1, 1.36, -0.5, 2.1, 3.8], "optB88-vdW": [0.89, 1.26, 0.6, 2.9, 4.6], "RPBE": [0.27, 1.07, 2.7, 4.7, 6.0], "bonds_at_the_saddle": "Rh–O 2.47 Å", "log10_prefactor": 14.0}, {"step": "Rh(acac)* → Rh(CH3C(O)CHC(CH2)O)* + H*", "rev-vdW-DF2": [-0.53, 0.35, 9.9, 10.3, 10.6], "r²SCAN+rVV10": [-0.7, 0.29, 10.5, 10.8, 11.0], "optB88-vdW": [-0.42, 0.46, 8.8, 9.4, 9.8], "RPBE": [-0.15, 0.61, 7.1, 8.0, 8.7], "bonds_at_the_saddle": "C–H 1.40 Å", "log10_prefactor": 13.4}, {"step": "Rh(CH3C(O)CHC(CH2)O)* → Rh* + CH3C(O)CHC(CH2)O*", "rev-vdW-DF2": [0.39, 0.71, 5.3, 6.6, 7.6], "r²SCAN+rVV10": [0.37, 0.68, 5.6, 6.9, 7.8], "optB88-vdW": [0.41, 0.71, 5.3, 6.6, 7.6], "RPBE": [0.4, 0.77, 4.7, 6.2, 7.2], "bonds_at_the_saddle": "Rh–O 2.38 Å", "log10_prefactor": 12.9}, {"step": "CH3C(O)CHC(CH2)O* → CH2C(O)CHC(CH2)O* + H*", "times": "3", "rev-vdW-DF2": [-0.4, 0.26, 10.7, 10.9, 11.1], "r²SCAN+rVV10": [-0.52, 0.2, 11.3, 11.4, 11.6], "optB88-vdW": [-0.29, 0.39, 9.3, 9.8, 10.2], "RPBE": [-0.12, 0.52, 7.9, 8.7, 9.2], "bonds_at_the_saddle": "C–H 1.44 Å", "log10_prefactor": 13.2}, {"step": "CH2C(O)CHC(CH2)O* → CH2C(O)CHC(CH)O* + H*", "times": "3", "rev-vdW-DF2": [0.54, 1.13, 3.2, 5.1, 6.4], "r²SCAN+rVV10": [0.63, 1.24, 2.0, 4.1, 5.5], "optB88-vdW": [0.62, 1.2, 2.4, 4.4, 5.8], "RPBE": [0.38, 0.99, 4.7, 6.3, 7.4], "bonds_at_the_saddle": "C–H 1.58 Å", "log10_prefactor": 15.0}, {"step": "CH2C(O)CHC(CH)O* → CH2C(O)CHCO* + CH*", "times": "3", "rev-vdW-DF2": [-0.68, 0.52, 7.8, 8.7, 9.4], "r²SCAN+rVV10": [-0.86, 0.52, 7.8, 8.7, 9.4], "optB88-vdW": [-0.59, 0.6, 7.0, 8.1, 8.8], "RPBE": [-0.45, 0.65, 6.4, 7.6, 8.4], "bonds_at_the_saddle": "C–C 1.82 Å", "log10_prefactor": 13.3}, {"step": "CH2C(O)CHCO* → CH2C(CH)O* + CO*", "times": "3", "rev-vdW-DF2": [-0.26, 0.82, 5.4, 6.9, 7.9], "r²SCAN+rVV10": [-0.28, 0.91, 4.4, 6.1, 7.3], "optB88-vdW": [-0.23, 0.81, 5.5, 7.0, 8.0], "RPBE": [-0.44, 0.6, 7.7, 8.8, 9.6], "bonds_at_the_saddle": "C–C 1.83 Å", "log10_prefactor": 14.1}, {"step": "CH2C(CH)O* → CH2C(C)O* + H*", "times": "3", "rev-vdW-DF2": [-0.1, 0.45, 10.3, 10.9, 11.4], "r²SCAN+rVV10": [-0.17, 0.56, 9.1, 10.0, 10.6], "optB88-vdW": [-0.02, 0.47, 10.1, 10.8, 11.3], "RPBE": [-0.04, 0.23, 12.6, 12.9, 13.1], "bonds_at_the_saddle": "C–H 1.55 Å", "log10_prefactor": 14.9}, {"step": "CH2C(C)O* → CH2CO* + C*", "times": "3", "rev-vdW-DF2": [-0.29, 0.55, 8.4, 9.3, 10.0], "r²SCAN+rVV10": [-0.39, 0.65, 7.3, 8.5, 9.3], "optB88-vdW": [-0.27, 0.54, 8.5, 9.4, 10.1], "RPBE": [-0.27, 0.39, 10.1, 10.8, 11.2], "bonds_at_the_saddle": "C–C 1.99 Å", "log10_prefactor": 14.2}, {"step": "CH2CO* → CHCO* + H*", "times": "3", "rev-vdW-DF2": [-0.17, 0.5, 9.6, 10.3, 10.8], "r²SCAN+rVV10": [-0.14, 0.56, 8.9, 9.7, 10.3], "optB88-vdW": [-0.12, 0.55, 9.0, 9.8, 10.4], "RPBE": [-0.26, 0.4, 10.6, 11.2, 11.6], "bonds_at_the_saddle": "C–H 1.54 Å", "log10_prefactor": 14.7}, {"step": "CHCO* → CO* + CH*", "times": "3", "rev-vdW-DF2": [-1.19, 0.24, 11.0, 11.4, 11.7], "r²SCAN+rVV10": [-1.33, 0.2, 11.4, 11.8, 12.0], "optB88-vdW": [-1.13, 0.32, 10.1, 10.7, 11.0], "RPBE": [-1.11, 0.31, 10.2, 10.8, 11.1], "bonds_at_the_saddle": "C–C 1.59 Å", "log10_prefactor": 13.5}, {"step": "CO* → CO(g)", "times": "6", "rev-vdW-DF2": [2.1, 2.1, -5.7, -1.9, 0.7], "r²SCAN+rVV10": [2.3, 2.3, -7.8, -3.7, -0.8], "optB88-vdW": [2.0, 2.0, -4.6, -1.0, 1.5], "RPBE": [1.58, 1.58, -0.2, 2.7, 4.6], "log10_prefactor": 16.6}, {"step": "CH* + N* → HCN*", "times": "6", "rev-vdW-DF2": [0.73, 1.59, -3.6, -0.6, 1.5], "r²SCAN+rVV10": [0.85, 1.72, -5.0, -1.8, 0.5], "optB88-vdW": [0.66, 1.6, -3.7, -0.7, 1.4], "RPBE": [0.63, 1.56, -3.2, -0.3, 1.7], "bonds_at_the_saddle": "C–N 1.80 Å", "log10_prefactor": 13.4}, {"step": "HCN* → HCN(g)", "times": "6", "rev-vdW-DF2": [1.53, 1.53, 0.9, 3.6, 5.5], "r²SCAN+rVV10": [1.79, 1.79, -1.9, 1.4, 3.6], "optB88-vdW": [1.42, 1.42, 2.1, 4.7, 6.4], "RPBE": [0.79, 0.79, 8.8, 10.2, 11.1], "log10_prefactor": 17.1}, {"step": "2 H* → H2*, with no saddle by assumption", "times": "15/2", "note": "Many starts of H2* fell apart as they relaxed on the learned potential PET-MAD, so the simulation lets it split and rejoin with no saddle, beside any path that has one. DFT didn't test that.", "reaction_energy_eV": {"rev-vdW-DF2": 0.57, "r²SCAN+rVV10": 0.62, "optB88-vdW": 0.53, "RPBE": 0.53}}, {"step": "H2* → H2(g)", "times": "15/2", "rev-vdW-DF2": [0.47, 0.47, 9.4, 10.2, 10.7], "r²SCAN+rVV10": [0.65, 0.65, 7.4, 8.6, 9.3], "optB88-vdW": [0.39, 0.39, 10.3, 10.9, 11.3], "RPBE": [0.22, 0.22, 12.0, 12.3, 12.6], "log10_prefactor": 14.3}, {"step": "Rh* → Rh(s)", "reaction_energy_eV": {"rev-vdW-DF2": -1.55, "r²SCAN+rVV10": -1.62, "optB88-vdW": -1.47, "RPBE": -1.36}}]}, {"dose": "(CH3)2NNH2", "sum": "9 (CH3)2NNH2(g) + 3 C* → 9 CH3NCH2(g) + 3 HCN(g) + 12 H2(g) + 6 N*", "steps": [{"step": "(CH3)2NNH2(g) → (CH3)2NNH2*", "times": "9", "rev-vdW-DF2": [-1.7, 0.0, 5.0, 5.0, 4.9], "r²SCAN+rVV10": [-1.99, 0.0, 5.0, 5.0, 4.9], "optB88-vdW": [-1.72, 0.0, 5.0, 5.0, 4.9], "RPBE": [-0.36, 0.0, 3.1, 2.7, 2.4]}, {"step": "(CH3)2NNH2* → N(CH3)2* + NH2*", "times": "9", "rev-vdW-DF2": [-1.04, 0.38, 10.2, 10.8, 11.2], "r²SCAN+rVV10": [-1.17, 0.48, 9.1, 9.9, 10.4], "optB88-vdW": [-1.04, 0.33, 10.8, 11.3, 11.6], "RPBE": [-0.96, 0.33, 10.8, 11.3, 11.6], "bonds_at_the_saddle": "N–N 2.12 Å", "log10_prefactor": 14.1}, {"step": "N(CH3)2* → CH3NCH2* + H*", "times": "9", "rev-vdW-DF2": [-0.31, 0.45, 9.2, 9.8, 10.3], "r²SCAN+rVV10": [-0.35, 0.46, 9.1, 9.8, 10.3], "optB88-vdW": [-0.24, 0.54, 8.2, 9.1, 9.7], "RPBE": [-0.22, 0.53, 8.4, 9.2, 9.8], "bonds_at_the_saddle": "C–H 1.47 Å", "log10_prefactor": 13.8}, {"step": "CH3NCH2* → CH3NCH2(g)", "times": "9", "rev-vdW-DF2": [1.77, 1.77, -0.2, 2.9, 5.1], "r²SCAN+rVV10": [2.03, 2.03, -3.0, 0.6, 3.2], "optB88-vdW": [1.73, 1.73, 0.3, 3.3, 5.5], "RPBE": [0.65, 0.65, 11.7, 12.7, 13.1], "log10_prefactor": 18.5}, {"step": "NH2* → NH* + H*", "times": "9", "rev-vdW-DF2": [-0.28, 0.91, 5.2, 6.6, 7.6], "r²SCAN+rVV10": [-0.34, 0.91, 5.1, 6.5, 7.6], "optB88-vdW": [-0.22, 0.98, 4.4, 6.0, 7.1], "RPBE": [-0.19, 1.01, 4.0, 5.7, 6.8], "bonds_at_the_saddle": "N–H 1.41 Å", "log10_prefactor": 14.6}, {"step": "NH* + C* → CNH*", "times": "3", "rev-vdW-DF2": [0.34, 1.77, -5.3, -2.1, 0.2], "r²SCAN+rVV10": [0.54, 1.88, -6.6, -3.1, -0.6], "optB88-vdW": [0.26, 1.81, -5.7, -2.4, 0.0], "RPBE": [0.06, 1.79, -5.6, -2.2, 0.1], "bonds_at_the_saddle": "C–N 1.82 Å", "log10_prefactor": 13.5}, {"step": "CNH* → CN* + H*", "times": "3", "rev-vdW-DF2": [0.21, 1.08, 3.4, 5.1, 6.3], "r²SCAN+rVV10": [0.03, 1.02, 3.9, 5.6, 6.7], "optB88-vdW": [0.24, 1.12, 2.9, 4.7, 6.0], "RPBE": [0.37, 1.21, 1.9, 3.9, 5.2], "bonds_at_the_saddle": "N–H 1.37 Å", "log10_prefactor": 14.5}, {"step": "NH* → H* + N*", "times": "6", "rev-vdW-DF2": [0.08, 1.17, 2.4, 4.3, 5.7], "r²SCAN+rVV10": [-0.01, 1.18, 2.2, 4.2, 5.6], "optB88-vdW": [0.15, 1.23, 1.8, 3.8, 5.3], "RPBE": [0.13, 1.2, 2.0, 4.0, 5.4], "bonds_at_the_saddle": "N–H 1.46 Å", "log10_prefactor": 14.6}, {"step": "CN* + H* → HCN*", "times": "3", "rev-vdW-DF2": [-0.02, 0.82, 4.6, 6.1, 7.2], "r²SCAN+rVV10": [0.11, 0.87, 4.0, 5.6, 6.8], "optB88-vdW": [-0.05, 0.84, 4.4, 5.9, 7.0], "RPBE": [-0.04, 0.81, 4.6, 6.1, 7.2], "bonds_at_the_saddle": "C–H 1.44 Å", "log10_prefactor": 13.3}, {"step": "HCN* → HCN(g)", "times": "3", "values": "as above"}, {"step": "2 H* → H2*", "times": "12", "rev-vdW-DF2": [0.57, 0.59, 7.6, 8.9, 9.8], "r²SCAN+rVV10": [0.62, 0.63, 7.1, 8.5, 9.4], "optB88-vdW": [0.53, 0.57, 8.1, 9.3, 10.1], "RPBE": [0.53, 0.55, 8.1, 9.3, 10.1], "bonds_at_the_saddle": "H–H 1.17 Å", "log10_prefactor": 14.1}, {"step": "H2* → H2(g)", "times": "12", "values": "as above"}]}]}, "competing_reactions": {"fastest_steps_of_each_reactant_and_ligand": {"Rh(acac)3*": [{"step": "Rh(acac)3* → Rh(CH3C(O)CHC(CH2)O)(acac)2* + H*", "values": "as above"}, {"step": "Rh(acac)3* → Rh(acac)2* + acac*", "note": "Its top isn't a converged saddle, but is held where a learned potential's was.", "rev-vdW-DF2": [-1.3, 0.82, 5.0, 6.5, 7.5], "r²SCAN+rVV10": [-1.54, 0.94, 3.7, 5.4, 6.6], "optB88-vdW": [-1.12, 0.77, 5.5, 6.9, 7.9], "RPBE": [-0.33, 0.83, 4.8, 6.4, 7.4], "log10_prefactor": 13.7}, {"step": "Rh(acac)3* → Rh(acac)3(g)", "rev-vdW-DF2": [2.44, 2.44, -4.0, 0.6, 3.9], "r²SCAN+rVV10": [3.27, 3.27, -12.9, -6.7, -2.4], "optB88-vdW": [2.52, 2.52, -4.8, 0.0, 3.3], "RPBE": [-1.55, 0.0, 13.0, 13.1, 13.1], "log10_prefactor": 22.1}], "(CH3)2NNH2*": [{"step": "(CH3)2NNH2* → N(CH3)2* + NH2*", "values": "as above"}, {"step": "(CH3)2NNH2* → CH3N(CH2)NH2* + H*", "rev-vdW-DF2": [-0.27, 0.7, 6.5, 7.6, 8.3], "r²SCAN+rVV10": [-0.35, 0.67, 6.8, 7.8, 8.5], "optB88-vdW": [-0.17, 0.81, 5.3, 6.6, 7.5], "RPBE": [-0.1, 0.85, 4.9, 6.2, 7.2], "bonds_at_the_saddle": "C–H 1.45 Å", "log10_prefactor": 13.7}, {"step": "(CH3)2NNH2* → (CH3)2NNH2(g)", "rev-vdW-DF2": [1.7, 1.7, 0.6, 3.6, 5.6], "r²SCAN+rVV10": [1.99, 1.99, -2.4, 1.1, 3.5], "optB88-vdW": [1.72, 1.72, 0.4, 3.4, 5.5], "RPBE": [0.36, 0.36, 13.0, 13.1, 13.1], "log10_prefactor": 18.5}], "acac*": [{"step": "acac* → CH3C(O)CHC(CH2)O* + H*", "rev-vdW-DF2": [-0.29, 0.39, 10.5, 11.1, 11.4], "r²SCAN+rVV10": [-0.41, 0.32, 11.2, 11.6, 11.9], "optB88-vdW": [-0.25, 0.46, 9.8, 10.4, 10.9], "RPBE": [-0.26, 0.43, 10.1, 10.7, 11.2], "bonds_at_the_saddle": "C–H 1.42 Å", "log10_prefactor": 14.5}]}, "the_precursor_alone": {"about": "One dose and purge of the precursor on the clean face at 400 °C, in rev-vdW-DF2's simulation.", "gases_given_off_less_taken_up_per_nm2": {"H2(g)": 6.1, "CO(g)": 3.5, "Rh(acac)3(g)": -0.58}, "left_on_each_nm2": {"C*": 4.0, "C2*": 0.59}, "one_of_its_routes": "Rh(acac)3(g) → Rh(s) + 6 CO(g) + 21/2 H2(g) + 9 C*", "steps": [{"step": "Rh(acac)3(g) → Rh(acac)3*", "values": "as above"}, {"step": "Rh(acac)3* → Rh(CH3C(O)CHC(CH2)O)(acac)2* + H*", "values": "as above"}, {"step": "Rh(CH3C(O)CHC(CH2)O)(acac)2* → Rh(acac)2* + CH3C(O)CHC(CH2)O*", "values": "as above"}, {"step": "Rh(acac)2* → Rh(CH3C(O)CHC(CH2)O)(acac)* + H*", "values": "as above"}, {"step": "Rh(CH3C(O)CHC(CH2)O)(acac)* → Rh(acac)* + CH3C(O)CHC(CH2)O*", "values": "as above"}, {"step": "Rh(acac)* → Rh(CH3C(O)CHC(CH2)O)* + H*", "values": "as above"}, {"step": "Rh(CH3C(O)CHC(CH2)O)* → Rh* + CH3C(O)CHC(CH2)O*", "values": "as above"}, {"step": "CH3C(O)CHC(CH2)O* → CH2C(O)CHC(CH2)O* + H*", "times": "3", "values": "as above"}, {"step": "CH2C(O)CHC(CH2)O* → CH2C(O)CHC(CH)O* + H*", "times": "3", "values": "as above"}, {"step": "CH2C(O)CHC(CH)O* → CH2C(O)CHCO* + CH*", "times": "3", "values": "as above"}, {"step": "CH2C(O)CHCO* → CH2C(CH)O* + CO*", "times": "3", "values": "as above"}, {"step": "CH2C(CH)O* → CH2C(C)O* + H*", "times": "3", "values": "as above"}, {"step": "CH2C(C)O* → CH2CO* + C*", "times": "3", "values": "as above"}, {"step": "CH2CO* → CHCO* + H*", "times": "3", "values": "as above"}, {"step": "CHCO* → CO* + CH*", "times": "3", "values": "as above"}, {"step": "CO* → CO(g)", "times": "6", "values": "as above"}, {"step": "CH* → C* + H*", "times": "6", "rev-vdW-DF2": [0.28, 1.03, 3.5, 5.2, 6.4], "r²SCAN+rVV10": [0.17, 0.98, 3.9, 5.6, 6.8], "optB88-vdW": [0.35, 1.09, 2.8, 4.6, 5.9], "RPBE": [0.37, 1.1, 2.7, 4.5, 5.9], "bonds_at_the_saddle": "C–H 1.61 Å", "log10_prefactor": 14.2}, {"step": "2 H* → H2*, with no saddle by assumption", "times": "21/2", "values": "as above"}, {"step": "H2* → H2(g)", "times": "21/2", "values": "as above"}, {"step": "Rh* → Rh(s)", "values": "as above"}]}, "by_thermodynamics": {"about": "Each reactant's most favourable overall reaction by itself or with the film, whatever its rate, among the calculated solids and this network's gases, by rev-vdW-DF2's free energy at 300 °C.", "Rh(acac)3": {"reaction": "Rh(acac)3(g) → Rh(s) + 27/4 C(s) + 3 CO2(g) + 21/4 CH4(g)", "electronic energy, and free energy at 200, 300 and 400 °C with each gas at 1 bar, in eV": {"rev-vdW-DF2": [-4.12, -9.22, -10.18, -11.11], "r²SCAN+rVV10": [-3.84, -8.94, -9.89, -10.83], "optB88-vdW": [-4.01, -9.11, -10.07, -11.0], "RPBE": [-4.95, -10.05, -11.01, -11.94]}, "agreement": "The functionals agree on the sign at 300 °C, where they differ by up to 1.12 eV, or 11% of its mean size."}, "(CH3)2NNH2": {"reaction": "(CH3)2NNH2(g) → N2(g) + 2 CH4(g)", "electronic energy, and free energy at 200, 300 and 400 °C with each gas at 1 bar, in eV": {"rev-vdW-DF2": [-1.71, -3.26, -3.54, -3.81], "r²SCAN+rVV10": [-1.76, -3.32, -3.59, -3.87], "optB88-vdW": [-1.83, -3.38, -3.66, -3.94], "RPBE": [-2.3, -3.86, -4.13, -4.41]}, "agreement": "The functionals agree on the sign at 300 °C, where they differ by up to 0.59 eV, or 16% of its mean size."}}, "decomposition_in_the_gas": {"method": "Single points in Gaussian bases in our DFT code, on PBE0-D3(BJ) structures, for the single steps that a search with the learned potential OrbMol-v2 found likeliest. Saddles have transition-state theory's rates, and bonds that break without one a ceiling, from rejoining at every collision. The rates are for 10 Pa of the vapour in 100 Pa of N2, and are forward ones alone, so less is lost where the products rejoin. Surfaces, chains and routes of several steps aren't counted, and can be far faster. Against 5 measured rates of silanes' and aluminium alkyls' eliminations at high pressure, the rates were off by a mean factor of 18.1 in ωB97M-V, 19.8 in PBE0-D3(BJ) and 86.0 in r²SCAN-D4. As free-energy barriers, in ωB97M-V, 8 differences between them of over 0.2 eV (0.68 on average) were 29% off, and 100% had the right sign. So ωB97M-V missed our pass mark (tenfold, with differences under 50% off and 85% right in sign). No transition metal's rate was checked, nor the slowing at low pressure. These rates aren't in the simulation.", "Rh(acac)3": {"fastest_at_400_°C": "Rh(acac)3 → Rh(acac)2 + acac", "log10 of a ceiling on the calculated channels' forward rate per second at 200, 300 and 400 °C": {"ωB97M-V": [-8.3, -3.0, 0.8], "PBE0-D3(BJ)": [-8.3, -2.9, 0.8], "r²SCAN-D4": [-11.1, -5.8, -1.7], "ωB97M(2)": [-11.8, -5.9, -1.7]}}, "(CH3)2NNH2": {"fastest_at_400_°C": "(CH3)2NNH2 → N(CH3)2 + NH2", "log10 of a ceiling on the calculated channels' forward rate per second at 200, 300 and 400 °C": {"ωB97M-V": [-9.6, -4.9, -1.7], "PBE0-D3(BJ)": [-8.5, -4.0, -1.1], "r²SCAN-D4": [-6.3, -2.5, 0.1], "ωB97M(2)": [-10.2, -5.3, -2.0], "CCSD(T)": [-9.4, -4.7, -1.6]}}}}, "simulated_growth": {"about": "Simulated every 25 °C. Growth is the metal's atoms a nm² in the last cycle, and counts from 0.15. It's unlimited, as in chemical vapour deposition, if it's over 30 or if a dose of the precursor by itself still deposits over a quarter as much after 200 to 1,900 s of it, on the shared steps, which lack any traps or routes that this cycle's add. That deposit may then still be changing, by tenfold or more. What one reactant deposits otherwise is named at about that share, and etching is a net loss of the metal. Such rates assume an endless supply of gas. Self-limited growth needn't be saturated, since the cycle may clear the residues that stop a reactant by itself. A window is where growth is self-limited, the metal's share of the deposit is within 9 at.% of the film's, the precursor doesn't go on depositing with its residues, and no foreign solid is named. One is named only if it's favoured at the end of every dose (in unlimited growth, of the precursor's), among the elements and the incomplete set of compounds, nearly all binary, that were calculated. The face also has to hold over one atom a nm² of each of its foreign elements, even if only in whole ligands, so a solid may be favoured within a window too. Of several, the one that gains most for each of its atoms is named, though another may be more stable. All four functionals put every checked deposition from a halide, a carbonyl or RuO4 too far uphill, by about half of its enthalpy's mean size, so a lack of growth, or etching, may be false even where they agree.", "doubt": "The precursor's carbon has no sink in the model's main runs, so any that stays shuts the face, and limits the growth by assumption. A lack of deposition by the precursor alone, or a window's upper end, is therefore no sign that it's stable. In the other limit, if its carbon can also become graphite with no barrier, which may be too easy, the precursor alone first goes on depositing at 225 °C in rev-vdW-DF2. Only bare C atoms and chains become graphite, so any other fragments can jam the face, and delay that by over 100 K. Whether rev-vdW-DF2 has a window rests on which adsorbates are assumed to crowd each other.", "rev-vdW-DF2": {"outcomes": {"50 to 375 °C": "no growth of Rh, with solid C favoured", "400 to 650 °C": "self-limited growth, with solid C favoured"}, "°C": [100, 150, 200, 250, 300, 350, 400], "Rh in a cycle": [0, 0, 0, 0, 0, 0.037, 0.18], "Rh from the precursor alone, with no sink for its carbon": [0, 0, 0, 0, 0, 0, 0], "Rh from the precursor alone, if its residues can form solids, and its carbon graphite, with no barrier": [0, 0, 0.063, 1.3, 15, 120, 770], "C left in broken ligands by its first dose": [8.2, 8.8, 8.0, 7.2, 6.6, 5.9, 5.2], "at_375_°C_where_the_cycles_give_no_growth": {"left_on_each_nm2": {"C*": 4.1, "N*": 2.8, "C2*": 0.32, "CN*": 0.1}, "most_limiting_step": "NH2* → NH* + H*, in the dose and purge of (CH3)2NNH2. Its barrier on the bare face is 0.91 eV. Made ten times faster both ways, it raises the growth a few cycles later from 0.077 to 0.32, the most of 66 tried that pile up no residue. Over the last 20 of 200 more cycles the mean growth is 0.32 with that haste, and 0.077 without."}}, "r²SCAN+rVV10": {"outcomes": {"50 to 350 °C": "no growth of Rh, with solid C favoured", "375 to 650 °C": "self-limited growth, with solid C favoured"}, "°C": [100, 150, 200, 250, 300, 350, 400], "Rh in a cycle": [0, 0, 0, 0, 0, 0.13, 0.28], "Rh from the precursor alone, with no sink for its carbon": [0, 0.0091, 0, 0, 0, 0, 0], "Rh from the precursor alone, if its residues can form solids, and its carbon graphite, with no barrier": [0, 0.02, 0.038, 0.66, 7.9, 73, 460], "C left in broken ligands by its first dose": [8.3, 8.5, 11, 7.8, 7.9, 7.7, 7.3], "at_350_°C_where_the_cycles_give_no_growth": {"left_on_each_nm2": {"C*": 4.0, "N*": 3.1, "CH*": 0.72, "C2*": 0.71}, "most_limiting_step": "H2* → H2(g), in the dose and purge of (CH3)2NNH2. Its barrier on the bare face is 0.65 eV. Made ten times faster both ways, it raises the growth a few cycles later from 0.13 to 0.21, the most of 55 tried that pile up no residue. Over the last 20 of 200 more cycles the mean growth is 0.21 with that haste, and 0.13 without."}}, "optB88-vdW": {"outcomes": {"50 to 300 °C": "no growth of Rh, with solid C favoured", "325 to 650 °C": "self-limited growth, with solid C favoured"}, "°C": [100, 150, 200, 250, 300, 350, 400], "Rh in a cycle": [0, 0, 0, 0.007, 0.049, 0.23, 0.42], "Rh from the precursor alone, with no sink for its carbon": [0.005, 0, 0, 0, 0, 0, 0], "Rh from the precursor alone, if its residues can form solids, and its carbon graphite, with no barrier": [0.0052, 0.014, 0.28, 5.0, 55, 430, 2500], "C left in broken ligands by its first dose": [8.8, 9.8, 8.0, 7.5, 7.0, 6.2, 5.3], "at_300_°C_where_the_cycles_give_no_growth": {"left_on_each_nm2": {"C*": 3.4, "N*": 3.3, "C2*": 0.59, "CH*": 0.52}, "most_limiting_step": "NH2* + CH* → CHNH2*, in the dose and purge of (CH3)2NNH2. Its barrier on the bare face is 1.43 eV. Made ten times faster both ways, it raises the growth a few cycles later from 0.049 to 0.73, the most of 71 tried that pile up no residue. Over the last 20 of 200 more cycles the mean growth is 0.73 with that haste, and 0.049 without."}}, "RPBE": {"outcomes": {"50 to 75 °C": "no growth of Rh, with solid C favoured", "100 to 650 °C": "no growth of Rh"}, "°C": [100, 150, 200, 250, 300, 350, 400], "Rh in a cycle": [0, 0, 0, 0, 0, 0, 0], "Rh from the precursor alone, with no sink for its carbon": [0, 0, 0, 0, 0, 0, 0], "Rh from the precursor alone, if its residues can form solids, and its carbon graphite, with no barrier": [0, 0, 0, 0, 0, 0, 0], "C left in broken ligands by its first dose": [0, 0, 0, 0, 0, 0, 0], "at_400_°C_where_the_cycles_give_no_growth": {"left_on_each_nm2": {"N*": 4.7}}}, "rev-vdW-DF2, if every adsorbate crowds every other": {"50 to 125 °C": "no growth of Rh, with solid C favoured", "150 to 375 °C": "no growth of Rh", "400 to 650 °C": "self-limited growth"}}, "one_simulated_cycle": {"about": "Cycle 100 of rev-vdW-DF2's simulation at 400 °C, on each nm². Only the largest amounts are given.", "doses": [{"dose": "Rh(acac)3", "gases_given_off_less_taken_up": {"HCN(g)": 1.9, "CO(g)": 1.1, "H2(g)": 0.88, "Rh(acac)3(g)": -0.18}, "left_after_its_purge": {"C*": 4.0, "N*": 1.2, "C2*": 0.14}}, {"dose": "(CH3)2NNH2", "gases_given_off_less_taken_up": {"H2(g)": 840000, "HCN(g)": 560000, "(CH3)2NNH2(g)": -280000, "CH3NCH2(g)": 2800, "NH3(g)": 2700, "N2(g)": 51, "C2H4(g)": 8.4}, "left_after_its_purge": {"C*": 4.0, "N*": 3.0, "C2*": 0.26, "CN*": 0.16}}]}, "simulated_window_up_to_400_°C": {"rev-vdW-DF2": "none", "r²SCAN+rVV10": "none", "optB88-vdW": "none", "RPBE": "none", "agreement": "No functional has one.", "rev-vdW-DF2, if every adsorbate crowds every other": "400 °C", "self-limited growth, without the window's other conditions": {"rev-vdW-DF2": "400 °C", "r²SCAN+rVV10": "375 to 400 °C", "optB88-vdW": "325 to 400 °C", "RPBE": "none"}}}